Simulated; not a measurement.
{"formula": "Sr(OH)Cl·4H2O", "space_group": "P-1", "property": "Bader charges", "method": {"name": "r²SCAN+rVV10, with Bader's analysis of the density", "program": "our DFT code", "known_error": "In our tests on over 100 crystals, our DFT code's and VASP's mean charges of an element differed by 0.01 e in the median, and by about 0.3 e at most, in perchlorates, where our DFT code's match a calculation with all the electrons."}, "notes": ["Sites are numbered by element in the order of the structure's list, and are given only where an element's atoms differ by 0.05 e or more.", "A Bader charge is not an oxidation state: in a salt it's usually smaller, and in an alloy it also counts how the atoms share the space.", "Our own script averages the atoms' charges, and gives any maximum of the density on a bond between two like atoms of a non-metal or metalloid to those atoms.", "The remaining notes are on the crystal's structure and ground state.", "The gap in r²SCAN+rVV10 is typically 20 to 30% too narrow, by our tests."], "values": {"mean_charges_e": {"Sr": 1.69, "O": -1.28, "H": 0.61, "Cl": -0.79}, "charges_of_unlike_sites_e": {"H1": 0.59, "H2": 0.59, "H3": 0.59, "H4": 0.64, "H5": 0.64, "H6": 0.64, "H7": 0.64, "H8": 0.6, "H9": 0.55}, "mean_basin_volumes_Å3": {"Sr": 16.4, "O": 16.3, "H": 2.1, "Cl": 33.7}}, "structure": {"cell": {"a": 5.94, "b": 7.181, "c": 7.618, "alpha": 89.89, "beta": 72.02, "gamma": 88.76}, "sites": [["Sr", "2i", 0.1729, 0.4488, 0.2158], ["O", "2i", 0.1449, 0.6656, 0.9354], ["O", "2i", 0.1786, 0.669, 0.4989], ["O", "2i", 0.1943, 0.3123, 0.6844], ["O", "2i", 0.4611, 0.3272, 0.903], ["O", "2i", 0.4789, 0.2997, 0.351], ["H", "2i", 0.1123, 0.7931, 0.9797], ["H", "2i", 0.1179, 0.1914, 0.7033], ["H", "2i", 0.153, 0.7935, 0.4576], ["H", "2i", 0.2947, 0.674, 0.8275], ["H", "2i", 0.3053, 0.3112, 0.5523], ["H", "2i", 0.3152, 0.682, 0.5501], ["H", "2i", 0.365, 0.3193, 0.8169], ["H", "2i", 0.4626, 0.7952, 0.1031], ["H", "2i", 0.4549, 0.1701, 0.3283], ["Cl", "2i", 0.1633, 0.0084, 0.2125]], "relaxed_in": "r²SCAN+rVV10", "starting_structure": "a calculated one from the Materials Project"}, "ground_state": {"method": "r²SCAN+rVV10", "program": "our DFT code", "energy_above_hull_meV_per_atom": 0, "magnetic_order": "none"}, "notes_on_the_results": {"notes": ["The basins leave out 2% of the cell, where the density is under 0.001 electrons per bohr³."]}, "run_times": {"this_property": ["Our DFT code, r²SCAN+rVV10 single point with Bader charges (32 atoms, 144 k-points): 18 s on 16 vCPUs (AMD EPYC)."]}}